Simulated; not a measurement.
{"formula": "Zr3FeIr2ZnAl2", "space_group": "Amm2", "property": "Mössbauer parameters", "of": {"nucleus": "193Ir"}, "method": {"name": "r²SCAN", "program": "dft", "known_error": "These runs use the DFT code's usual PAW data, as the ground state did."}, "notes": ["The hyperfine field rests on the calculated magnetic order, leaves out its orbital and dipolar parts, which can be as large, and isn't given as a value. It has hardly been tested at this nucleus, and may be several times off.", "Spin–orbit coupling is left out, which can move the gradients at and beside Ir. In our tests it moved some heavy elements' by next to nothing, and Bi's in Bi₂Se₃ by over half.", "The gradients are those of the magnetic state, whose order, uneven filling of the orbitals or slight distortion can give a site a gradient or an asymmetry that the structure's symmetry forbids.", "A range runs over a site's atoms, which the magnetic state makes differ.", "The remaining notes are on the crystal's structure and ground state.", "r²SCAN puts the magnetic metals Cr, Fe and Co too low in energy beside many of their compounds, so one that has been made can seem unstable, most of all where that element is among its competing phases.", "r²SCAN can give a metal moments that are too large, or that the real one lacks, and can choose the wrong order."], "structure": {"cell": {"a": 3.259, "b": 12.687, "c": 7.327}, "sites": [["Zr", "2a", 0, 0, 0], ["Zr", "4d", 0, 0.1937, 0.4081], ["Fe", "2a", 0, 0, 0.6129], ["Ir", "4e", 0.5, 0.1695, 0.1023], ["Zn", "2b", 0.5, 0, 0.3371], ["Al", "4e", 0.5, 0.1332, 0.7396]], "relaxed_in": "r²SCAN", "starting_structure": "a calculated one from the Open Quantum Materials Database"}, "values": {"sites": {"Ir": {"isomer_shift_mm_per_s": {"from": 1.62, "to": 1.64}, "quadrupole_splitting_mm_per_s": {"from": 5.07, "to": 5.26}, "Vzz_1e21_V_per_m2": {"from": 32.7, "to": 33.9}, "asymmetry": {"from": 0.17, "to": 0.2}, "Vzz_axis": "along a", "contact_hyperfine_field_T": null}}}, "ground_state": {"method": "r²SCAN", "program": "dft", "energy_above_hull_meV_per_atom": 119, "magnetic_order": "antiferromagnetic"}, "notes_on_the_results": {"notes": ["The parameters are for atoms at rest. Velocities are for the γ ray of 73 keV. The splitting has the sign of eQVzz, for the ground level's tabulated quadrupole moment Q of +751 mb (Stone, IAEA, INDC(NDS)-0833, 2021).", "At Ir the calculation gives a contact hyperfine field of zero.", "By Löwdin's projections in the DFT code, Ir's d orbitals hold 8.05 electrons, and dxy + dx²−y² − (dxz + dyz)/2 − dz² is +0.07, with z along the axis of Vzz. These counts move charge from anions to cations, so they compare only between sites with like neighbours, and to about 0.03 electron. A positive imbalance makes Vzz more positive, but uneven p orbitals, which aren't counted, often outweigh it.", "The isomer shift is against Ir metal, from the density at the nucleus by a straight line that is fitted to the measured shifts of 7 sites. So few sites make the known error itself unsure, and five of them are complex ions, which we calculated in salts of our own choice."]}, "run_times": {"this_property": ["r²SCAN single point with electric field gradients (36 atoms, 160 k-points, spin-polarised): 7.2 min on 16 vCPUs (Intel Xeon).", "r²SCAN single point with electric field gradients on a coarser k-mesh as a check (36 atoms, 108 k-points, spin-polarised): 8.0 min on 16 vCPUs (Intel Xeon).", "r²SCAN single point (36 atoms, 240 k-points, spin-polarised): 14 min on 16 vCPUs (AMD EPYC).", "Together these used 7.7 vCPU-hours."]}}